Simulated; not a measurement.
{"formula": "BaAuP", "space_group": "P2_13", "property": "effective masses", "method": {"name": "r²SCAN+rVV10 without spin–orbit coupling or phonons, as the bare bands' conductivity masses, averaged over each edge's carriers at 300 K", "program": "The DFT code and BoltzTraP2 26.3.1", "known_error": "In our tests against HSE06 with spin–orbit coupling, r²SCAN's mean masses were 8% off for the electrons of 12 semiconductors and 13% off for the holes of nine, which were mostly too light."}, "notes": ["The distance to the next band is the least at one k-point, among the states within 0.1 eV of the edge.", "Spin–orbit coupling on its heavy atoms can change the masses markedly.", "Coordinates of k are in the reciprocal axes of the conventional cell.", "The remaining notes are on the crystal's structure and ground state.", "With spin–orbit coupling a gap in r²SCAN+rVV10 is usually too narrow, so it needn't be nearer the real one than the gap without."], "caution": "The crystal's structure or ground state is in some doubt; see the notes after the results.", "values": {"electron_mass_mₑ": 0.52, "electron_density_of_states_mass_mₑ": 2.0, "effective_density_of_conduction_states_at_300_K_per_cm3": 6.9e+19, "conduction_bottom_at": "X", "distance_to_the_next_conduction_band_eV": 0.0, "hole_mass_mₑ": 0.9, "hole_density_of_states_mass_mₑ": 4.9, "effective_density_of_valence_states_at_300_K_per_cm3": 2.7e+20, "valence_top_at": "near k = (0.42, 0, 0.42)", "distance_to_the_next_valence_band_eV": 0.0}, "structure": {"cell": {"a": 6.736}, "sites": [["Ba", "4a", 0.0928, 0.0928, 0.0928], ["Au", "4a", 0.3966, 0.3966, 0.3966], ["P", "4a", 0.8138, 0.8138, 0.8138]], "relaxed_in": "r²SCAN+rVV10", "starting_structure": "a calculated one from the Alexandria database"}, "ground_state": {"method": "r²SCAN+rVV10", "program": "dft", "energy_above_hull_meV_per_atom": 59, "magnetic_order": "none"}, "notes_on_the_results": {"notes": ["Two bands meet at the conduction bottom, to within 5 meV.", "The valence band comes within 0.02 eV of its top at M too.", "The remaining notes are on the crystal's structure and ground state.", "The crystal lies 59 meV per atom above another structure of this formula, one from the Materials Project in space group P6_3/mmc.", "At its size, the gap in r²SCAN+rVV10 is typically 20 to 40% too narrow, by our tests, and can be under half the real one."]}, "run_times": {"this_property": ["r²SCAN+rVV10 single point with band energies, 2 runs (12 atoms, 5×5×5 k-mesh): 15 s (bands at 2 k-points) and 29 s (bands at 22 k-points) on 4 vCPUs (Intel Xeon).", "r²SCAN+rVV10 single point with band energies, 5 runs (12 atoms, 5×5×5 k-mesh): from 15 s (bands at 248 k-points) to 31 s (bands at 320 k-points) on 16 vCPUs, summing to 2.0 min.", "BoltzTraP2, band interpolation and Boltzmann transport (12 atoms, 6 bands, 621 irreducible k-points): 14 s on 4 vCPUs (Intel Xeon).", "Together these used 37 vCPU-minutes."]}}